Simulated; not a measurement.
{"formula": "Zr6CrRu5", "space_group": "Immm", "property": "Bader charges", "method": {"name": "r²SCAN, with Bader's analysis of the density", "program": "our DFT code", "known_error": "In our tests on over 100 crystals, our DFT code's and VASP's mean charges of an element differed by 0.01 e in the median, and by about 0.3 e at most, in perchlorates, where our DFT code's match a calculation with all the electrons."}, "notes": ["Sites are numbered by element in the order of the structure's list, and are given only where an element's atoms differ by 0.05 e or more.", "A Bader charge is not an oxidation state: in a salt it's usually smaller, and in an alloy it also counts how the atoms share the space.", "Our own script averages the atoms' charges, and gives any maximum of the density on a bond between two like atoms of a non-metal or metalloid to those atoms.", "Electrons between the atoms, as in an electride, count as an atom's unless the density has a maximum there.", "The remaining notes are on the crystal's structure and ground state.", "r²SCAN puts the magnetic metals Cr, Fe and Co too low in energy beside many of their compounds, so one that has been made can seem unstable, most of all where that element is among its competing phases.", "r²SCAN can give a metal moments that are too large, or that the real one lacks, and can choose the wrong order."], "structure": {"cell": {"a": 4.616, "b": 6.543, "c": 13.852}, "sites": [["Zr", "4g", 0, 0.2535, 0], ["Zr", "8l", 0, 0.2478, 0.332], ["Cr", "2b", 0, 0.5, 0.5], ["Ru", "2c", 0.5, 0.5, 0], ["Ru", "4i", 0, 0, 0.1646], ["Ru", "4j", 0.5, 0, 0.3328]], "relaxed_in": "r²SCAN", "starting_structure": "a calculated one from the Alexandria database"}, "values": {"mean_charges_e": {"Zr": 1.46, "Cr": -0.4, "Ru": -1.67}, "charges_of_unlike_sites_e": {"Zr1": 1.42, "Zr2": 1.48, "Ru1": -1.75, "Ru2": -1.77, "Ru3": -1.54}, "mean_basin_volumes_Å3": {"Zr": 13.5, "Cr": 16.6, "Ru": 22.3}}, "ground_state": {"method": "r²SCAN", "program": "our DFT code", "energy_above_hull_meV_per_atom": 44, "magnetic_order": "ferromagnetic"}, "run_times": {"this_property": ["Our DFT code, r²SCAN single point with Bader charges (12 atoms, 576 k-points, spin-polarised): 63 s on 16 vCPUs (AMD EPYC)."]}}